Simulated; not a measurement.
{"formula": "LaIr3Ge2", "space_group": "P6/mmm", "property": "Seebeck coefficient against doping and temperature", "of": {"carriers": "holes"}, "method": {"name": "Boltzmann equation at a constant relaxation time, on HSE06's bands with spin–orbit coupling, as our own script fitted them to its levels and r²SCAN's", "program": "The DFT code and BoltzTraP2 26.3.1", "known_error": "In our tests on five undoped semimetals at 300 K, it had the wrong sign in two, and missed the measured coefficients by 8 to 79 μV/K, while it gave another, Fe₂VAl, a false gap of about 1 eV. In later tests with the DFT code on ScAs and WSi₂, whose bands overlap by over 1 eV, it had the right signs, and missed their small coefficients by up to 7 μV/K. Our only test on a doped crystal whose bands overlap by over 0.1 eV in r²SCAN was Cu₃SbSe₄, which is really a semiconductor, and there it missed measured coefficients by up to 370 μV/K."}, "notes": ["Each mass is that of one parabolic band with as many holes and the same conductivity or Seebeck coefficient. Those are of the holes alone, and count the undoped crystal's own among them. The Seebeck mass is null where no such band was found.", "The values without an axis are for grains of all orientations side by side.", "While one sign of carrier conducts, the coefficient depends on how the relaxation time changes with energy, and not on its length. The second set of values has scattering in proportion to the density of states, which in doped crystals missed measurements by more, nearly always falling short, and sometimes had the wrong sign. Among undoped semimetals it had the measured sign in CoSi, NbP, NbAs, TaAs and ScAs, but on r²SCAN's bands not in Fe₂VAl.", "Doping only moves the Fermi level in the static crystal's bands, which is crude at 10²¹ per cm³. Phonon drag and polarons are left out, and whether the crystal can be so doped or so heated isn't calculated."], "caution": "Some of these results are doubtful; see the notes after them.", "structure": {"cell": {"a": 5.685, "c": 3.794}, "sites": [["La", "1a", 0, 0, 0], ["Ir", "3g", 0.5, 0, 0.5], ["Ge", "2c", "1/3", "2/3", 0]], "relaxed_in": "r²SCAN", "starting_structure": "a calculated one from the Materials Project"}, "values": {"seebeck_coefficient_microvolt_per_K": null}, "ground_state": {"method": "r²SCAN", "program": "dft", "energy_above_hull_meV_per_atom": 9, "magnetic_order": "none"}, "notes_on_the_results": {"notes": ["The interpolation misses further points by about 19 meV, which is more than our check allows. So the figures are only a guide, and aren't counted as this crystal's values.", "The bands are r²SCAN's, corrected by a fit to HSE06's own levels at 61 k-points. Near the edges the fit misses a point that is left out of it by about 17 meV, on average.", "The bands have an overlap of 2.60 eV, against an overlap of 2.13 eV in r²SCAN with spin–orbit coupling. A narrow gap or an overlap can change much with the method, and these results with it. HSE06 was made self-consistent on a thin k-mesh, which can widen a narrow gap by about 0.05 eV. HSE06 places f bands only roughly, so these results would be unreliable if the narrow f bands of La lay near a band edge, which this calculation doesn't tell.", "Within 0.3 eV of their top, the valence bands have maxima at a point near k = (0.33, 0.33, 0.15) (4 valleys) and at a point near k = (0.19, 0.18, 0) (6 valleys, 0.07 eV lower). Here k is in the reciprocal axes of the conventional cell. Valleys with a barrier of under 15 meV between them count as one.", "BoltzTraP2 interpolated the bands from 789 k-points that symmetry leaves distinct, and misses further points in and around the overlap by about 19 meV.", "If the real crystal has a gap, even HSE06 may leave it too narrow or closed, since the structure was relaxed without one, which can move the bonds that set it.", "The undoped crystal's own electrons and holes change the coefficient by 10 μV/K or more up to 10²¹ per cm³ at 300 K, up to 10²¹ at 600 K and up to 10²¹ at 900 K, and the second set's often at heavier doping and lower temperature too. Those values, of which some even have their sign reversed, hang on the overlap, and on giving electrons and holes the same relaxation time.", "The undoped values hang on the overlap, and the coefficient above all on the assumption that electrons and holes have the same relaxation time.", "No doping that was calculated gives the coefficient the carriers' own sign, so they have no power factor."]}, "run_times": {"this_property": ["r²SCAN+SOC single point with band energies, 10 runs (6 atoms, 704 k-points): from 10 s (bands at 9 k-points) to 26 s (bands at 135 k-points) on 16 vCPUs (AMD EPYC), summing to 2.8 min.", "Gaussian-process model of a hybrid's correction to the bands, 4 runs: 1 to 3 s each on 4 vCPUs (Intel Xeon), summing to 9 s.", "HSE06+SOC single point with band energies, 3 runs (6 atoms, 45 k-points, light settings): from 3.9 min (bands at 16 k-points) to 5.7 min (bands at 20 k-points) on 16 vCPUs (AMD EPYC), summing to 14 min.", "BoltzTraP2, band interpolation and Boltzmann transport (6 atoms, 16 bands, 789 irreducible k-points): 57 s on 4 vCPUs (Intel Xeon).", "BoltzTraP2, band interpolation and search for valleys (6 atoms, 16 bands, 789 irreducible k-points): 38 s on 4 vCPUs (Intel Xeon).", "Together these used 4.5 vCPU-hours."]}}